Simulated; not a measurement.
{"material": "amorphous Al₆₃Si₃₇ oxide", "family": "silicate glasses and oxynitrides", "design": {"base": "Al", "second": "Si", "second_percent": 37, "third": null, "third_percent": 0, "fourth": null, "fourth_percent": 0, "nitrogen": 0}, "nominal_atomic_percent": {"Al": 23.46, "O": 62.76, "Si": 13.78}, "method": "One cell of this glass, which learned potentials quenched from the melt and DFT then relaxed. One cell's values scatter about the glass's. Springs kept the hot anions from pairing. So fast a quench leaves more disorder than a real glass has, and the composition may really crystallise or unmix. VASP then calculated the cells in r²SCAN+rVV10 at one k-point, without spin. A cell counts as relaxed if no force is over 0.15 eV/Å. A learned potential proposes how the ions follow a strain or a field, and directions in which it slides are pinned. That can leave one cell's modulus a fifth too high. The moduli are Voigt's averages, an upper bound. Neighbours are counted within 1.32 times the cation's usual distance to its three nearest anions, and their means are over the cations. The mean bond length averages each kind of bond's median. The formation energy is from the elements' crystals and molecules, whose runs had their own cutoff and k-meshes, with no correction. The electrons' responses are plain r²SCAN's. The spectrum is of independent electrons on a finer mesh, with the empty bands raised by HSE06's shift. Tauc's line is fitted where α is 30,000 to 200,000 per cm, and no gap is given where it ends well below the cells' lowest transitions. The index is at 633 nm, from ε∞ in a finite field, with that spectrum's dispersion.", "check_against_measurements": {"summary": "Against measurements on dense films and bulk glasses of oxides and oxynitrides, this method's mean error, and its root-mean-square error in a change, were: density 1% low and 5% (45 cases); Young's modulus 18% low and 21% (29 cases); index 1% high and 3% (34 cases); dielectric constant κ 3% low and 37% (76 cases); Tauc gap 13% low and 23% (31 cases, and 1 with no value). Over amorphous materials of all sorts, they were 1% high and 2% for 50 bond lengths, and 1% high and 13% for 53 coordination numbers. No formation energy or thermal conductivity was compared.", "properties": {"density": {"bar": "met", "least_change_taken_as_resolved": "12%"}, "Young's modulus": {"bar": "missed, with an error in a change of 21% (23% among films), against a bar of 11% and 64% for predicting no change", "least_change_taken_as_resolved": "26%"}, "refractive index": {"bar": "missed, with an error in a change of 4.1% among films, against a bar of 3.5% and 19% for predicting no change", "least_change_taken_as_resolved": "7%"}, "dielectric constant κ": {"bar": "missed, with an error in a change of 37% (45% among films), against a bar of 15% and 90% for predicting no change", "least_change_taken_as_resolved": "45%"}, "Tauc gap": {"bar": "missed, with an error in a change of 23%, against a bar of 9% and 39% for predicting no change", "least_change_taken_as_resolved": "26%"}, "mean bond length": {"bar": "missed, with an error in a change of 2.7% among films, against a bar of 2% and 22% for predicting no change", "least_change_taken_as_resolved": "4%"}, "mean coordination number": {"bar": "missed, with an error in a change of 13% (15% among films), against a bar of 10% and 69% for predicting no change", "least_change_taken_as_resolved": "17%"}}}, "atoms_in_the_cell": {"Al": 24, "O": 64, "Si": 14}, "density_g_per_cm3": 2.821, "youngs_modulus_gpa": 117.05, "mean_coordination": 4.316, "mean_bond_length_angstrom": 1.74, "formation_energy_ev_per_atom": -3.085, "static_dielectric_constant": 6.878, "refractive_index": 1.6, "tauc_gap_ev": 6.218, "bulk_modulus_gpa": 78.746, "shear_modulus_gpa": 46.735, "electronic_dielectric_constant": 2.526, "hse06_gap_between_levels_at_gamma_ev": 5.555, "failures": [], "structure_from_the_learned_potential": {"cubic_cell_side_angstrom": 10.709, "positions_angstrom": {"Al": [[7.222, 10.294, 0.348], [5.509, 8.218, 0.119], [1.872, 6.949, 4.4], [5.852, 5.562, 5.978], [2.994, 9.078, 7.942], [0.391, 3.49, 8.267], [9.927, 2.082, 6.158], [5.665, 9.536, 5.725], [0.905, 0.611, 9.63], [8.104, 4.344, 10.278], [8.467, 9.616, 5.708], [1.59, 4.034, 5.29], [9.892, 5.887, 2.914], [3.7, 10.107, 10.664], [1.72, 6.083, 7.512], [3.297, 6.81, 10.081], [3.159, 1.706, 3.663], [8.511, 7.227, 0.625], [1.019, 0.205, 1.681], [7.697, 3.795, 7.676], [8.457, 1.118, 8.322], [2.976, 3.091, 8.722], [5.637, 10.647, 8.824], [5.787, 5.815, 1.151]], "O": [[9.196, 7.479, 2.218], [1.422, 9.895, 8.159], [8.162, 0.574, 1.394], [0.421, 9.482, 2.399], [9.905, 2.487, 2.296], [10.425, 5.231, 1.446], [3.868, 10.191, 8.937], [0.005, 4.364, 9.75], [4.574, 4.458, 6.233], [0.034, 6.416, 7.732], [4.985, 4.802, 2.266], [10.082, 0.292, 8.661], [7.547, 5.667, 0.669], [0.254, 7.095, 3.704], [7.353, 8.506, 0.397], [2.126, 0.073, 0.291], [9.346, 2.711, 7.869], [4.071, 3.714, 9.917], [3.612, 8.372, 0.137], [1.916, 8.569, 5.0], [7.424, 0.147, 9.38], [2.031, 4.462, 8.088], [5.913, 8.663, 8.885], [9.875, 9.096, 6.706], [1.99, 5.911, 0.012], [5.794, 0.056, 7.079], [9.763, 6.962, 10.185], [5.545, 7.394, 2.018], [9.142, 9.201, 4.165], [3.265, 6.786, 3.399], [5.226, 1.453, 9.659], [1.467, 3.522, 1.084], [1.574, 1.59, 2.747], [8.781, 5.086, 3.896], [3.902, 9.264, 6.406], [6.831, 10.636, 4.922], [0.886, 4.043, 3.678], [10.582, 0.881, 0.471], [5.048, 6.443, 10.397], [4.454, 2.2, 2.683], [2.793, 7.306, 8.339], [6.141, 3.057, 0.873], [5.486, 2.04, 5.425], [8.779, 2.6, 4.978], [8.731, 2.756, 10.644], [0.323, 0.73, 6.213], [4.683, 8.789, 4.206], [6.682, 3.798, 9.275], [6.808, 3.39, 3.449], [3.158, 0.143, 4.326], [8.575, 5.1, 8.657], [7.018, 8.57, 6.356], [7.013, 2.178, 7.43], [6.006, 6.45, 7.44], [5.426, 10.057, 0.448], [1.446, 2.15, 8.988], [7.336, 4.492, 5.984], [8.406, 0.542, 6.575], [0.421, 3.408, 6.406], [2.979, 2.904, 4.986], [3.726, 2.253, 7.419], [1.872, 5.761, 5.711], [8.303, 7.581, 8.264], [5.741, 6.462, 4.52]], "Si": [[9.23, 1.705, 1.026], [4.29, 2.902, 6.095], [0.829, 4.859, 0.326], [6.79, 7.78, 7.814], [10.121, 8.499, 3.166], [9.461, 6.531, 8.667], [3.246, 9.4, 4.894], [0.054, 10.263, 7.286], [6.696, 1.116, 6.158], [7.946, 3.875, 4.499], [5.565, 3.307, 2.397], [0.727, 3.034, 2.431], [4.808, 7.225, 3.479], [5.481, 2.951, 10.071]]}}, "structure_relaxed_by_dft": {"cubic_cell_side_angstrom": 10.672, "positions_angstrom": {"Al": [[7.189, 10.229, 0.374], [5.504, 8.154, 0.147], [1.868, 6.884, 4.389], [5.802, 5.533, 5.96], [2.995, 9.066, 7.913], [0.345, 3.479, 8.264], [9.853, 2.048, 6.165], [5.648, 9.527, 5.693], [0.906, 0.594, 9.634], [8.389, 4.319, 10.154], [8.424, 9.62, 5.706], [1.547, 3.992, 5.262], [9.839, 5.875, 2.93], [3.682, 10.032, 10.655], [1.736, 6.071, 7.478], [3.337, 6.743, 10.013], [3.11, 1.686, 3.631], [8.529, 7.195, 0.608], [1.034, 0.178, 1.716], [7.656, 3.838, 7.631], [8.415, 1.174, 8.393], [2.949, 3.095, 8.727], [5.616, 10.614, 8.813], [5.873, 5.723, 1.098]], "O": [[9.172, 7.471, 2.219], [1.411, 9.856, 8.168], [8.114, 0.53, 1.45], [0.475, 9.411, 2.441], [9.812, 2.546, 2.221], [10.416, 5.272, 1.462], [3.845, 10.177, 8.932], [10.486, 4.331, 9.796], [4.523, 4.429, 6.236], [0.075, 6.497, 7.665], [4.985, 4.801, 2.249], [10.046, 0.323, 8.661], [7.645, 5.595, 0.622], [0.231, 7.054, 3.752], [7.343, 8.448, 0.382], [2.132, 0.067, 0.326], [9.3, 2.736, 7.857], [4.125, 3.754, 9.82], [3.607, 8.296, 0.14], [1.92, 8.479, 5.054], [7.398, 0.116, 9.374], [1.943, 4.465, 8.149], [5.853, 8.641, 8.85], [9.815, 9.077, 6.712], [1.969, 5.876, 10.593], [5.796, 0.056, 7.072], [9.78, 6.973, 10.113], [5.573, 7.334, 1.984], [9.117, 9.195, 4.176], [3.239, 6.781, 3.345], [5.262, 1.487, 9.602], [1.449, 3.523, 1.053], [1.514, 1.608, 2.739], [8.691, 5.069, 3.847], [3.886, 9.313, 6.366], [6.84, 10.626, 4.922], [0.841, 4.052, 3.654], [10.54, 0.809, 0.518], [5.089, 6.394, 10.344], [4.4, 2.185, 2.649], [2.84, 7.281, 8.275], [6.133, 3.07, 0.87], [5.427, 2.011, 5.419], [8.745, 2.587, 4.955], [8.677, 2.578, 10.484], [0.333, 0.728, 6.21], [4.678, 8.738, 4.191], [6.781, 3.834, 9.265], [6.752, 3.327, 3.447], [3.08, 0.073, 4.169], [8.592, 5.163, 8.49], [6.981, 8.535, 6.317], [6.967, 2.219, 7.413], [5.996, 6.413, 7.422], [5.402, 10.006, 0.467], [1.412, 2.17, 9.033], [7.277, 4.471, 5.939], [8.391, 0.589, 6.6], [0.4, 3.385, 6.401], [2.935, 2.865, 4.961], [3.627, 2.233, 7.399], [1.896, 5.694, 5.697], [8.256, 7.646, 8.269], [5.703, 6.409, 4.496]], "Si": [[9.175, 1.641, 1.012], [4.231, 2.872, 6.086], [0.806, 4.868, 0.322], [6.744, 7.769, 7.787], [10.093, 8.467, 3.194], [9.445, 6.604, 8.575], [3.224, 9.342, 4.853], [0.044, 10.235, 7.292], [6.679, 1.139, 6.163], [7.889, 3.846, 4.471], [5.525, 3.285, 2.378], [0.684, 3.046, 2.398], [4.802, 7.173, 3.428], [5.543, 2.988, 10.004]]}}, "run_times": ["melt and quench on the learned potential PET-MAD-S 1.6 (with VASP's single points, to correct its pressure), 6 runs (102 atoms): 2,758 to 7,194 s each on 4 vCPUs (AMD EPYC, Intel Xeon).", "r²SCAN+rVV10 relaxation in VASP, 6 runs (102 atoms): 183 to 449 s each on 16 vCPUs (AMD EPYC, Intel Xeon).", "r²SCAN response to a field in VASP, 4 runs (102 atoms): 922 to 1,826 s each on 16 vCPUs (AMD EPYC).", "r²SCAN+rVV10 force constants in VASP, 4 runs (102 atoms): 426 to 486 s each on 16 vCPUs (AMD EPYC, Intel Xeon).", "r²SCAN+rVV10 elastic constants in VASP, 6 runs (102 atoms): 752 to 1,011 s each on 16 vCPUs (AMD EPYC).", "HSE06 levels in VASP, 4 runs (102 atoms): 116 to 125 s each on 16 vCPUs (AMD EPYC).", "r²SCAN optical spectrum in VASP, 4 runs (102 atoms): 314 to 510 s each on 16 vCPUs (AMD EPYC, Intel Xeon)."]}